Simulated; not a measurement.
{"formula": "CaCr2O4", "space_group": "Fd-3m", "property": "effective masses", "method": {"name": "r²SCAN+U without spin–orbit coupling or phonons, as the bare bands' conductivity masses, averaged over each edge's carriers at 300 K", "program": "The DFT code and BoltzTraP2 26.3.1"}, "notes": ["The distance to the next band is the least at one k-point, among the states within 0.1 eV of the edge.", "A density-of-states mass is that of one band with both spins which would hold as many carriers.", "The moments are held in their order, which a real crystal may have lost at 300 K. Another order, even of nearly the same energy, can halve or double a heavy mass.", "These masses can depend strongly on the U, and with the same U two codes differed by a quarter in one of our tests. Real carriers in such a crystal may hop as small polarons, which are left out.", "The remaining notes are on the crystal's structure and ground state.", "In our tests on oxides, the gap in r²SCAN with a U missed measured ones by 0.5 eV on average, and was about as often too wide as too narrow.", "r²SCAN+U can choose the wrong magnetic order, or give one to a crystal that really has none."], "caution": "Some of these results are doubtful; see the notes after them.", "values": {"electron_mass_mₑ": 1.2, "electron_density_of_states_mass_mₑ": 2.4, "effective_density_of_conduction_states_at_300_K_per_cm3": 9.4e+19, "conduction_bottom_at": "X", "distance_to_the_next_conduction_band_of_its_spin_eV": 0.0, "distance_to_the_conduction_bottom_of_the_other_spin_eV": 0.07, "hole_mass_mₑ": 7.4, "hole_density_of_states_mass_mₑ": 8.8, "effective_density_of_valence_states_at_300_K_per_cm3": 6.5e+20, "valence_top_at": "L", "distance_to_the_next_valence_band_of_its_spin_eV": 0.15, "distance_to_the_valence_top_of_the_other_spin_eV": 1.56}, "structure": {"origin_choice": 2, "cell": {"a": 8.694}, "sites": [["Ca", "8a", 0.125, 0.125, 0.125], ["Cr", "16d", 0.5, 0.5, 0.5], ["O", "32e", 0.2692, 0.2692, 0.2692]], "relaxed_in": "r²SCAN+U (U = 1 eV on Cr)", "starting_structure": "a calculated one from the Open Quantum Materials Database"}, "ground_state": {"method": "r²SCAN+U", "program": "dft", "energy_above_hull_meV_per_atom": 67, "magnetic_order": "ferromagnetic"}, "notes_on_the_results": {"notes": ["Two bands of one spin meet at the conduction bottom, to within 5 meV.", "HSE06 puts the conduction bottom at Γ, so the electrons' masses may differ from these.", "The remaining notes are on the crystal's structure and ground state.", "The crystal lies 67 meV per atom above another structure of this formula, a measured one (COD 2002210) in space group Pnma."], "on_the_method": {"known_error": "We have no test on magnets or on bands as narrow as its holes', whose masses depend strongly on the functional and the U, and whose real carriers often hop as small polarons."}}, "run_times": {"this_property": ["r²SCAN+U single point with band energies (14 atoms, 6×6×6 k-mesh, bands at 20 k-points, spin-polarised): 15 s on 4 vCPUs (AMD EPYC).", "r²SCAN+U single point with band energies, 4 runs (14 atoms, 6×6×6 k-mesh, spin-polarised): from 14 s (bands at 84 k-points) to 35 s (bands at 320 k-points) on 16 vCPUs (AMD EPYC), summing to 85 s.", "BoltzTraP2, band interpolation and Boltzmann transport (14 atoms, 10 bands, 188 irreducible k-points): 11 s on 4 vCPUs (AMD EPYC).", "Together these used 24 vCPU-minutes."]}}